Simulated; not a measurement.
{"formula": "HfSnSi2O7", "space_group": "C2", "property": "dielectric response", "method": {"name": "r²SCAN perturbation theory, at 0 K", "program": "dft", "known_error": "In our tests against measurements, in r²SCAN, electronic permittivities under 5, in transition metals' compounds, were typically 10% off (4 crystals), and static ones from 20 to 40 were 16% off (20, mostly measured at room temperature)."}, "notes": ["The indices and the reflectance, at normal incidence, hold well below the gap and above the vibrations, and the polarisability is by Clausius and Mossotti's relation. A single permittivity is a mean over directions, and the single index and the reflectance follow from the mean electronic permittivity. The principal indices are listed lowest first, and the birefringence is their spread.", "Tensors have x along a and y in the plane of a and b, and a Born tensor is that of the atom at its site's listed position, with a row for each direction of the field. An element's sites are numbered in the structure's order.", "The listed frequencies are harmonic, at Γ and transverse, with each degenerate set given once. Stability away from Γ wasn't calculated.", "The static permittivity is for a cell that keeps its shape, so it leaves out any part from a piezoelectric strain.", "The values leave out spin–orbit coupling.", "The remaining notes are on the crystal's structure and ground state.", "The gap in r²SCAN is typically 20 to 30% too narrow, by our tests."], "structure": {"cell": {"a": 7.013, "b": 8.667, "c": 4.661, "beta": 100.49}, "sites": [["Hf", "2a", 0, 0, 0], ["Sn", "2a", 0, 0.3931, 0], ["Si", "4c", 0.2111, 0.6812, 0.428], ["O", "2b", 0, 0.6268, 0.5], ["O", "4c", 0.1373, 0.1926, 0.2632], ["O", "4c", 0.1808, 0.8404, 0.2381], ["O", "4c", 0.2081, 0.0447, 0.7575]], "relaxed_in": "r²SCAN", "starting_structure": "a calculated one from the Open Quantum Materials Database"}, "values": {"static_permittivity": 31.2, "electronic_permittivity": 3.82, "ionic_permittivity": 27.4, "refractive_index": 1.95, "principal_refractive_indices": [1.893, 1.963, 2.007], "birefringence": 0.114, "reflectance_below_the_gap": 0.104, "electronic_polarisability_Å3_per_formula_unit": 16.1, "static_permittivity_tensor": [[67.7, 0, -3.3], [0, 14.6, 0], [-3.3, 0, 11.4]], "electronic_permittivity_tensor": [[4.03, 0, 0], [0, 3.85, 0], [0, 0, 3.58]], "born_charges_e": [{"site": "Hf", "mean": 5.09, "tensor": [[5.79, 0, -0.21], [0, 5.25, 0], [-0.03, 0, 4.24]]}, {"site": "Sn", "mean": 3.43, "tensor": [[3.95, 0, 0.7], [0, 3.69, 0], [0.67, 0, 2.65]]}, {"site": "Si", "mean": 3.78, "tensor": [[3.61, -0.1, 0.1], [0, 3.62, 0], [-0.06, -0.14, 4.11]]}, {"site": "O1", "mean": -2.19, "tensor": [[-3.14, 0, 0.57], [0, -1.62, 0], [0.5, 0, -1.8]]}, {"site": "O2", "mean": -2.31, "tensor": [[-1.67, 0.07, -0.9], [0.08, -2.6, 0.2], [-0.94, 0.28, -2.66]]}, {"site": "O3", "mean": -2.32, "tensor": [[-2.25, 0.56, -0.25], [0.52, -2.74, 1.08], [-0.04, 1.01, -1.97]]}, {"site": "O4", "mean": -2.32, "tensor": [[-2.98, -0.16, 0.51], [0.07, -1.94, 0.8], [0.47, 0.8, -2.03]]}], "infrared_active_frequencies_cm-1": [45, 75, 131, 141, 155, 184, 192, 213, 221, 241, 295, 302, 361, 368, 401, 412, 419, 460, 486, 520, 536, 546, 663, 861, 872, 882, 898, 902, 968, 1022], "permittivity_that_each_adds": [17.3, 1.2, 0.61, 0.02, 0.99, 0.61, 1.53, 0.93, 0.52, 1.02, 0.01, 0.43, 0.02, 0.04, 0.03, 0.6, 0.0, 0.05, 0.05, 0.0, 0.16, 0.14, 0.03, 0.1, 0.42, 0.25, 0.12, 0.08, 0.0, 0.08], "other_optical_frequencies_cm-1": [], "highest_polar_longitudinal_frequency_cm-1": 1078}, "ground_state": {"method": "r²SCAN", "program": "dft", "energy_above_hull_meV_per_atom": 97, "magnetic_order": "none"}, "notes_on_the_results": {"notes": ["Of the 27.4 that the ions add to the mean permittivity, 17.3 comes from the vibration at 45 cm⁻¹ (kinetic energy 66% Sn and 22% O). The polar vibrations' mean frequency, weighted by what each adds and taken over inverse squares, is 55 cm⁻¹.", "The lowest optical vibration's kinetic energy is 66% Sn and 22% O, and the highest one's 86% O and 13% Si."]}, "run_times": {"this_property": ["r²SCAN DFPT Γ-point phonons, permittivity and Born charges with their ground state (11 atoms, 75 k-points, further k-points of its own for the field's response): 23 s on 16 vCPUs (AMD EPYC)."]}}